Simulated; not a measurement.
{"formula": "Y6BiAs2S3", "space_group": "C2/m", "property": "plasma frequency and Fermi velocity", "method": {"name": "r²SCAN", "program": "The DFT code and BoltzTraP2 26.3.1", "known_error": "In our tests on 28 metals, its plasma frequencies missed the measured ones by 13% in the median and were mostly too high, most of all in the magnets Fe and FeSn, at 1.7 and 2.6 times the measured."}, "notes": ["BoltzTraP2 interpolated the bands from 12178 irreducible k-points. The sums over the Fermi surface are at 300 K, without spin–orbit coupling. The plasma frequency is Drude's, unscreened. All electrons are taken to have one mean free path λ, which isn't calculated. Correlations that make electrons heavier are left out."], "values": {"plasma_frequency_eV": 3.63, "rms_fermi_velocity_1e5_m_per_s": 6.13, "resistivity_times_mean_free_path_1e-16_ohm_m2": 23.9, "lowest_plasma_frequency_eV": 3.05, "highest_plasma_frequency_eV": 4.22, "resistivity_times_mean_free_path_along_best_axis_1e-16_ohm_m2": 18.8, "resistivity_times_mean_free_path_along_worst_axis_1e-16_ohm_m2": 31.8}, "structure": {"cell": {"a": 17.74, "b": 4.081, "c": 8.166, "beta": 102.81}, "sites": [["Y", "4i", 0.1674, 0, 0.5825], ["Y", "4i", 0.1746, 0, 0.0912], ["Y", "4i", 0.499, 0, 0.7268], ["Bi", "2a", 0, 0, 0], ["As", "4i", 0.3326, 0, 0.6656], ["S", "2c", 0, 0, 0.5], ["S", "4i", 0.3348, 0, 0.1676]], "relaxed_in": "r²SCAN", "starting_structure": "a calculated one from the Alexandria database"}, "ground_state": {"method": "r²SCAN", "program": "dft", "energy_above_hull_meV_per_atom": 50, "magnetic_order": "none"}, "notes_on_the_results": {"notes": ["The plasma frequency is 4.22 eV at 3° from a, 3.53 along b and 3.05 at 3° from the normal to the ab plane, with a root mean square of 3.63. On their own k-mesh, these sums have 0.32 states per eV and atom at the Fermi level.", "The resistivity times λ is 18.8 × 10⁻¹⁶ Ω m² at 4° from a, 24.4 along b and 31.8 at 4° from the normal to the ab plane, with a harmonic mean of 23.9."]}, "run_times": {"this_property": ["r²SCAN single point with band energies, 19 runs (12 atoms, 160 k-points): from 12 s (bands at 82 k-points) to 72 s (bands at 1,740 k-points) on 16 vCPUs (AMD EPYC), summing to 14 min.", "BoltzTraP2, band interpolation and Boltzmann transport, 4 runs (12 atoms, 5 bands): from 3 s (82 irreducible k-points) to 10 s (1,453 irreducible k-points) on 4 vCPUs (Intel Xeon), summing to 20 s.", "BoltzTraP2, band interpolation and Boltzmann transport, 2 runs (12 atoms, 5 bands): 50 s (4,483 irreducible k-points) and 7.2 min (12,178 irreducible k-points) on 32 vCPUs.", "Together these used 8.0 vCPU-hours."]}}